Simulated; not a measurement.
{"formula": "Cu4AgAu7", "space_group": "P-1", "property": "relaxed structure and formation energy", "method": {"name": "r²SCAN", "program": "dft", "known_error": "On alloys and other crystals with few anions or none in our tests, it missed measured formation enthalpies by 0.05 eV per atom and volumes by 1.5% on average. Its competing phases and elements may have used any of our builds. Put on one zero, their energies agreed within 0.13 meV per atom in nine of ten, but about one magnetic run in fifty ended in another state."}, "notes": ["A learned potential took the relaxation's first steps, and DFT finished it. No distortion of lower symmetry was looked for, except any that an order of spins or orbitals brings, so the crystal may be unstable against one.", "The values with spin–orbit coupling rest on a further run, with no atom moved. All the others leave it out.", "The hull is built from a list of measured and predicted phases of these elements, in the same method. Most of those were relaxed by a learned potential and then loosely by DFT, which in a few left the potential's cell as it was.", "In our tests the cohesive energies of 22 transition metals missed by 0.4 eV per atom on average, and a compound carries its elements' errors in proportion.", "The states at the Fermi level are averaged over about 0.1 eV.", "A label such as Cu1 counts that element's sites, in the structure's order.", "The formation energy is relative to fcc Cu, fcc Ag and fcc Au.", "Our list of phases has no other structure of this formula, so none was compared."], "values": {"formation_energy_eV_per_atom": -0.019, "energy_above_hull_meV_per_atom": 38, "cohesive_energy_eV_per_atom": 3.55, "band_gap_eV": 0.0, "states_at_fermi_level_per_eV_per_atom": 0.26, "unenhanced_sommerfeld_coefficient_mJ_per_K2_per_mol_of_atoms": 0.61, "density_g_per_cm3": 15.37, "volume_Å3_per_atom": 15.67, "magnetic_order": "none", "formation_energy_with_spin_orbit_eV_per_atom": -0.026, "band_gap_with_spin_orbit_eV": 0.0, "states_at_fermi_level_with_spin_orbit_per_eV_per_atom": 0.27, "dimensions_of_bonding": 3, "is_polar": false, "nearest_neighbours_Å": {"Cu–Au": 2.63, "Ag–Au": 2.79}, "neighbours": {"Cu1": "9 Au at 2.65 to 2.98 Å and 3 Cu (1 at 2.80, 1 at 2.84 and 1 at 2.86 Å) [cuboctahedron]", "Cu2": "8 Au at 2.63 to 3.00 Å, 3 Cu (1 at 2.76, 1 at 2.80 and 1 at 2.86 Å) and 1 Ag at 2.85 Å [cuboctahedron]", "Ag": "10 Au at 2.79 to 2.90 Å and 2 Cu at 2.85 Å [cuboctahedron]", "Au1": "4 Cu (2 at 2.73 and 2 at 2.83 Å), 2 Ag at 2.79 Å and 6 Au (2 at 2.82 and 4 at 2.85 Å) [cuboctahedron]", "Au2 and Au3": "6 Cu at 2.63 to 3.00 Å, 5 Au at 2.74 to 2.94 Å and 1 Ag at 2.84 to 2.90 Å [cuboctahedron]", "Au4": "3 Cu (1 at 2.69, 1 at 2.76 and 1 at 2.82 Å), 7 Au at 2.76 to 2.94 Å and 2 Ag at 2.83 and 2.88 Å [cuboctahedron]"}, "lowest_mixture_of_other_formulas": [{"formula": "CuAu", "space_group": "P4/mmm", "share_of_atoms": 0.667, "formation_energy_eV_per_atom": -0.055, "structure_is_from": "the Materials Project"}, {"formula": "AgAu3", "space_group": "Pm-3m", "share_of_atoms": 0.333, "formation_energy_eV_per_atom": -0.06, "structure_is_from": "the Materials Project"}], "energy_above_that_mixture_meV_per_atom": 38}, "structure": {"cell": {"a": 4.965, "b": 5.585, "c": 7.292, "alpha": 78.63, "beta": 71.9, "gamma": 89.75}, "sites": [["Cu", "2i", 0.1625, 0.4145, 0.3308], ["Cu", "2i", 0.3453, 0.8307, 0.6643], ["Ag", "1a", 0, 0, 0], ["Au", "1c", 0, 0.5, 0], ["Au", "2i", 0.1797, 0.9095, 0.3487], ["Au", "2i", 0.3171, 0.3375, 0.6534], ["Au", "2i", 0.4983, 0.7484, 0.9937]], "relaxed_in": "r²SCAN", "before_relaxation": {"source": "a calculated one from the Alexandria database", "space_group": "P-1", "cell": {"a": 4.982, "b": 5.724, "c": 7.381, "alpha": 78.31, "beta": 71.72, "gamma": 89.6}, "sites": [["Cu", "2i", 0.1642, 0.4152, 0.3313], ["Cu", "2i", 0.3448, 0.8316, 0.6633], ["Ag", "1a", 0, 0, 0], ["Au", "1c", 0, 0.5, 0], ["Au", "2i", 0.1777, 0.9104, 0.3476], ["Au", "2i", 0.3188, 0.3381, 0.6543], ["Au", "2i", 0.498, 0.7479, 0.9934]]}}, "notes_on_the_results": {"notes": ["No lower state came from starting with parallel spins."]}, "run_times": {"relaxation_and_ground_state": ["The learned potential PET-MAD, first guess at the structure, which DFT may not use (12 atoms): 15 s on 4 vCPUs (AMD EPYC).", "r²SCAN single point (12 atoms, 48 k-points, spin-polarised): 16 s on 4 vCPUs (AMD EPYC).", "r²SCAN single point, 4 runs (12 atoms): from 14 s (200 k-points, light settings) to 40 s (480 k-points) on 16 vCPUs, summing to 97 s.", "r²SCAN relaxation, 2 runs (12 atoms, 5 steps): 47 s (240 k-points) and 83 s (480 k-points) on 16 vCPUs (Intel Xeon).", "r²SCAN single point with band energies (12 atoms, 240 k-points, bands at 658 k-points): 22 s on 16 vCPUs (AMD EPYC).", "r²SCAN single point with density of states (12 atoms, 96 k-points, 768-point k-mesh for the density of states): 17 s on 16 vCPUs (AMD EPYC).", "r²SCAN+SOC single point with density of states (12 atoms, 96 k-points, 768-point k-mesh for the density of states): 72 s on 16 vCPUs (AMD EPYC).", "Together these used 92 vCPU-minutes."]}}